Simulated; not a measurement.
{"formula": "Ga7AlP8", "space_group": "F-43m", "property": "surface energy and band edges", "of": {"face": "(1 1 1)", "terminations": ["4 Ga, with 4 P at 0.79 Å beneath it as cut", "4 P, with Ga3Al at 0.79 Å beneath it as cut"]}, "method": {"name": "r²SCAN on a slab", "program": "dft"}, "notes": ["The cut breaks 7.8 Ga–P (2.36 Å) bonds per nm², for the two new faces together.", "The slab's two sides differ, so its energy and stress are their means, and any pair of numbers is in the order of the terminations.", "The slab is bare and stoichiometric. A learned potential (PET-OMat) chose its cut.", "The remaining notes are on the crystal's structure and ground state.", "The gap in r²SCAN is typically 20 to 30% too narrow, by our tests."], "caution": "Some of these results are doubtful; see the notes after them.", "values": {"mean_surface_energy_J_per_m2": null, "ionisation_energy_eV": null, "electron_affinity_eV": null}, "structure": {"cell": {"a": 10.912}, "sites": [["Ga", "4a", 0, 0, 0], ["Ga", "24g", 0.0001, 0.25, 0.25], ["Al", "4b", 0.5, 0.5, 0.5], ["P", "16e", 0.375, 0.375, 0.375], ["P", "16e", 0.875, 0.875, 0.875]], "relaxed_in": "r²SCAN", "starting_structure": "an ordered model of a disordered alloy, made by putting other elements into a structure from the Materials Project or the Crystallography Open Database and relaxing it with the learned potential PET-OMat", "slab": {"atoms": 96, "thickness_A": 18.9, "surface_cell": {"a": 7.72, "b": 13.36, "gamma": 90.0}}}, "ground_state": {"method": "r²SCAN", "program": "dft", "energy_above_hull_meV_per_atom": 2, "magnetic_order": "none"}, "notes_on_the_results": {"notes": ["As cut, the slab has an electric field inside, from a polar cut or from charge that passes between its sides, and it wasn't relaxed. Another termination of this face needn't have one. Such a field tilts a slab's levels, and makes its energy depend on its thickness. So its figures are unreliable, and none is given as a value."], "on_the_method": {"known_error": "None applies, since it gives no value."}}, "run_times": {"this_property": ["The learned potential PET-OMat, first guess at the structure, which DFT may not use (16 atoms): 8 s on 4 vCPUs (AMD EPYC).", "The learned potential PET-OMat, screening and relaxations of candidate slabs, 4 runs (at most 128 atoms): from 77 s (1 face) to 2.6 min (7 faces) on 16 vCPUs, summing to 7.0 min.", "r²SCAN single point, 14 runs: from 9 s (48 atoms, 9 k-points, cell with vacuum) to 4.6 min (96 atoms, 49 k-points, cell with vacuum) on 16 vCPUs (AMD EPYC), summing to 22 min.", "r²SCAN single point, 10 runs: from 15 s (16 atoms, 36 k-points) to 1.8 min (16 atoms, 539 k-points) on 4 vCPUs (AMD EPYC), summing to 5.5 min.", "r²SCAN single point (192 atoms, 20 k-points, cell with vacuum): 5.5 min on 32 vCPUs (AMD EPYC).", "r²SCAN relaxation in a fixed cell, 4 runs (cell with vacuum): from 11 s (32 atoms, 9 k-points, 5 steps) to 46 s (80 atoms, 6 k-points, 4 steps) on 16 vCPUs (AMD EPYC), summing to 96 s.", "r²SCAN single point with band energies, 2 runs (cell with vacuum): 28 s (48 atoms, 9 k-points, bands at 11 k-points) and 87 s (80 atoms, 6 k-points, bands at 14 k-points) on 16 vCPUs (AMD EPYC).", "r²SCAN single point with band energies (16 atoms, 3×3×3 k-mesh, bands at 1 k-point): 7 s on 4 vCPUs (AMD EPYC).", "HSE06 single point with band energies (16 atoms, 3×3×3 k-mesh, bands at 2 k-points): 21 s on 16 vCPUs (AMD EPYC).", "HSE06 single point, 2 runs (4 k-points, cell with vacuum): 3.3 min (32 atoms) and 8.5 min (48 atoms) on 16 vCPUs (AMD EPYC).", "Together these used 15 vCPU-hours.", "These runs were for 6 cuts of its faces together."]}}